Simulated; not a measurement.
{"formula": "CuAl", "space_group": "Cmcm", "property": "electron–phonon coupling and superconductivity", "method": {"name": "Harmonic phonons and their coupling to the electrons by linear response in r²SCAN, without spin–orbit coupling, and then the isotropic Eliashberg equations, with an assumed μ* of 0.13, the conventional value (arXiv:cond-mat/9604124), which we take at the phonons' root mean square energy", "program": "dft", "known_error": "In our tests on 39 superconductors it gave 0.3 to 5.5 times the measured transition temperature, and typically 1.3 times, on 20 its λ was typically 1.5 times the value inferred from experiment, and a few metals that hardly superconduct, or don't, got transitions of up to 12 K."}, "notes": ["The mesh of phonons stands for a supercell 12 Å wide. The electrons' smearing of 0.4 eV, with which the phonons were calculated, can hide a weak charge-density wave. For the sums over the Fermi surface, the phonons and their coupling were interpolated onto a much denser mesh.", "With an eighth of the points on the mesh for the Fermi surface, λ comes out within 1%. The full mesh's density of states is within 3% of the converged one. The phonons' own mesh wasn't refined. At q = (0, 0, 0.5), q = (0, 1, 0.5) and q = (0.5, 0.5, 0.5) in the reciprocal axes of the cell that is given, where a distortion would double the primitive cell, the phonons are merely interpolated, so an instability there could be missed.", "A transition temperature of zero means that none was found down to 0.1 K."], "caution": "The crystal's structure or ground state is in some doubt; see the notes after the results.", "values": {"electron_phonon_coupling_lambda": 0.31, "lambda_by_the_element_that_moves": {"Cu": 0.18, "Al": 0.13}, "three_lowest_branches_share_of_lambda_percent": 49, "most_strongly_coupled_share_of_the_zone_that_gives_half_of_lambda_percent": 36, "superconducting_temperature_K": 0.0, "superconducting_temperature_at_other_mu_star_K": {"0.10": 0.1, "0.16": 0}, "superconducting_temperature_anisotropic_K": 0.0, "sommerfeld_coefficient_with_phonon_enhancement_mJ_per_K2_per_mol_of_formula_units": 1.5, "states_of_both_spins_at_fermi_level_per_eV_per_atom": 0.24, "plasma_energy_eV": 8.2, "root_mean_square_fermi_speed_1e6_m_per_s": 1.2, "coupling_weighted_logarithmic_mean_phonon_energy_meV": 17, "coupling_weighted_root_mean_square_phonon_energy_meV": 24, "lambda_times_mean_square_phonon_energy_meV2": 170, "phonon_energy_below_which_half_of_lambda_lies_meV": 16, "highest_phonon_energy_meV": 43}, "structure": {"cell": {"a": 2.811, "b": 9.449, "c": 4.004}, "sites": [["Cu", "4c", 0, 0.075, 0.25], ["Al", "4c", 0, 0.3396, 0.25]], "relaxed_in": "r²SCAN", "starting_structure": "a calculated one from the Alexandria database"}, "ground_state": {"method": "r²SCAN", "program": "dft", "energy_above_hull_meV_per_atom": 54, "magnetic_order": "none"}, "notes_on_the_results": {"notes": ["The remaining notes are on the crystal's structure and ground state.", "The crystal's relaxation began in space group P2_1/m with 4 atoms in the primitive cell, and ended within 0.03 Å of the higher symmetry of space group Cmcm.", "The crystal lies 54 meV per atom above another structure of this formula, a measured one (COD 9017528) in space group C2/m."]}, "run_times": {"this_property": ["r²SCAN single point (4 atoms, 162 k-points): 3 s on 4 vCPUs (AMD EPYC).", "r²SCAN relaxation (4 atoms, 756 k-points, 5 steps): 11 s on 4 vCPUs (Intel Xeon).", "r²SCAN relaxation (4 atoms, 4,224 k-points, 4 steps): 11 s on 16 vCPUs (Intel Xeon).", "r²SCAN DFPT electron–phonon coupling with its ground state, Boltzmann resistivity and Eliashberg equations (4 atoms, 972 k-points, 36-point q-mesh, 18,432-point fine k- and q-mesh): 7.6 min on 60 vCPUs (Intel Xeon).", "Together these used 7.7 vCPU-hours."]}}